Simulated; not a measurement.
{"formula": "Sc4Sb3As", "space_group": "Cmmm", "property": "plasma frequency and Fermi velocity", "method": {"name": "r²SCAN", "program": "The DFT code and BoltzTraP2 26.3.1", "known_error": "In our tests on 28 metals, its plasma frequencies missed the measured ones by 13% in the median and were mostly too high, most of all in the magnets Fe and FeSn, at 1.7 and 2.6 times the measured."}, "notes": ["BoltzTraP2 interpolated the bands from 3372 irreducible k-points. The sums over the Fermi surface are at 300 K, without spin–orbit coupling. The plasma frequency is Drude's, unscreened. All electrons are taken to have one mean free path λ, which isn't calculated. Correlations that make electrons heavier are left out."], "values": {"plasma_frequency_eV": 2.32, "rms_fermi_velocity_1e5_m_per_s": 5.96, "resistivity_times_mean_free_path_1e-16_ohm_m2": 56.4, "lowest_plasma_frequency_eV": 2.15, "highest_plasma_frequency_eV": 2.55, "resistivity_times_mean_free_path_along_best_axis_1e-16_ohm_m2": 47.0, "resistivity_times_mean_free_path_along_worst_axis_1e-16_ohm_m2": 65.1}, "structure": {"cell": {"a": 8.206, "b": 11.57, "c": 4.077}, "sites": [["Sc", "4g", 0.2362, 0, 0], ["Sc", "4j", 0, 0.2426, 0.5], ["Sb", "2c", 0.5, 0, 0.5], ["Sb", "4e", 0.25, 0.25, 0], ["As", "2d", 0, 0, 0.5]], "relaxed_in": "r²SCAN", "starting_structure": "a calculated one from the Alexandria database"}, "ground_state": {"method": "r²SCAN", "program": "dft", "energy_above_hull_meV_per_atom": 25, "magnetic_order": "none"}, "notes_on_the_results": {"notes": ["The plasma frequency is 2.55 eV along b, 2.23 along c and 2.15 along a, with a root mean square of 2.32. On their own k-mesh, these sums have 0.14 states per eV and atom at the Fermi level.", "The resistivity times λ is 47.0 × 10⁻¹⁶ Ω m² along b, 60.3 along c and 65.1 along a, with a harmonic mean of 56.4."]}, "run_times": {"this_property": ["r²SCAN single point with band energies (8 atoms, 240 k-points, bands at 74 k-points): 18 s on 4 vCPUs (AMD EPYC).", "r²SCAN single point with band energies, 9 runs (8 atoms, 240 k-points): from 9 s (bands at 185 k-points) to 41 s (bands at 1,686 k-points) on 16 vCPUs (AMD EPYC), summing to 3.0 min.", "BoltzTraP2, band interpolation and Boltzmann transport, 4 runs (8 atoms, 5 bands): from 4 s (74 irreducible k-points) to 9 s (1,233 irreducible k-points) on 4 vCPUs (AMD EPYC), summing to 21 s.", "BoltzTraP2, band interpolation and Boltzmann transport (8 atoms, 5 bands, 3,372 irreducible k-points): 35 s on 32 vCPUs (AMD EPYC).", "Together these used 69 vCPU-minutes."]}}